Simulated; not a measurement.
{"film": "amorphous InGaZnO₄", "defect": "an oxygen vacancy", "series": "Oxygen vacancies in amorphous InGaZnO₄, from site to site", "method": "Plane-wave PAW DFT in our DFT code, at the one k-point (¼, ¼, ¼) and at the film's own fixed lattice. r²SCAN found the structures, with the middle of a smooth cutoff at 330 eV in the searches and then at 540 eV. HSE06, DD-PBE0 and HISS are single points at those structures, at 510 eV. DD-PBE0 has 1/ε∞ = 0.276 of exact exchange, by the film's calculated ε∞, and HISS is a double range-separated hybrid. An even number of electrons was relaxed without spin, and then tested for a lower magnetic state in r²SCAN, but in the hybrids only at saddles with a narrow gap. \"HSE06, relaxed\" is no single point, but has each structure converged again in HSE06. At each charge DFT relaxed starting structures about the site, and for a full shell that stayed there a learned potential proposed more. The lowest form at the site was taken, which needn't be the lowest in the cell. Where hops were searched, it then settled, step by step, into any lower minimum that it reaches with its electrons kept, either over less than 0.2 eV or, if that minimum is no hop away, by a way no higher than its lowest hop. Values are for the settled form unless they say otherwise. A vacancy lies at that O site of the perfect film which is left over when all O are matched to those by the least movement, so it can move while trapped electrons stay on some of the same metals. An ionised one often settles at another site, and its main level then includes that move. Annealing, which wasn't done, would let an ionised one find lower sites and the glass close up further about it, and so raise its levels. A formation energy has the Fermi level at the conduction edge, counts O from ½O₂ and H from ½H₂ at rest, and has Kumagai and Oba's correction for a charge's images. A level (q/q′) is the Fermi level at which those charges tie. Levels are counted from the same method's conduction edge in the perfect cell, with its atoms at rest, so a negative one is in the gap and a positive one in the band. That edge is at Γ, from a 2×2×2 mesh. Electrons that spread over more than a quarter of the atoms are the band's, and give no value. Atoms' shares and charges, lengths and harmonic wavenumbers are r²SCAN's. A free energy adds the ideal gas and three modes for each atom that comes or goes, and no other change in the film's vibrations or edges. To see whether the glass itself had relaxed, each full shell's form was undone, with any missing O put back in the best of up to 25 holes. A form one hop away wasn't, and may include such a gain. It's the end of one of the lowest few hops, and others may end lower. In, Ga and Zn count as bonded to O within 2.65, 2.35 and 2.5 Å, and to H within 2.45, 2.2 and 2.25. A bond to O is broken or made if it passes that by 0.15 Å on both sides. Coordinates are in Å from the O, the vacant site, the H or the middle of two H.", "film's_making": "The film is modelled by 8 cubic, periodic and stoichiometric cells of 168 atoms, with no surface and no hydrogen of their own. A learned potential cooled each from a melt, at 10 K/ps from 1,900 to 700 K, at no pressure. r²SCAN relaxed the cells to zero pressure, though a cube keeps a shear stress of about 1 GPa, and aged them: it put a vacancy (neutral, and +2) or a proton at each O, or a hydride beside each metal atom, relaxed, undid that and relaxed again, and kept any form that was over 0.04 eV lower with no O–O or metal–metal bond. A wider search can still find lower ones. A sputtered or ALD film isn't made so, and its structure may differ.", "known_errors": "At 34 sites r²SCAN's search was repeated with twice the effort and another seed. Of their 60 forms, 49 kept their energy within 0.05 eV. Seven came out lower, by up to 0.4 eV (about 30% of r²SCAN's gap), and four higher, by up to 0.75. Forms in five compositions were relaxed again in cells eight times as large, in r²SCAN at the lower cutoff and with no new search. Some bare vacancies then gave their electrons to the band, and fell by 0.4 to 1.5 eV (30% of r²SCAN's gap or more), so the small cell can hold forms that a film wouldn't. They were all three neutral ones whose filled level lay within 0.3 eV of the conduction edge, three of 13 from there to 0.7, and seven of nine at +1 within 0.6, but none of 13 deeper forms. With electrons kept at the defect, 39 levels moved by 0.05 eV (root mean square; 4% of that gap), and 81 formation energies by 0.06, but 20 others, in which more than five atoms move over 0.5 Å, by 0.18 (15%). At the same structures, 16 r²SCAN levels differed in VASP by 0.04 eV, and 40 formation energies by 0.07 (root mean squares; 3 and 5% of the gap). From each method's conduction edge, 29 levels lay on average 0.57 eV higher in r²SCAN than in the RPA with G₀W₀'s edge, and 0.40 higher in HSE06 (19 and 14% of G₀W₀'s gap). DD-PBE0's and HISS's differed from the RPA's by 2 and 5% of it (root mean squares), though their gaps are 17% wider. Where the ionised vacancy barely stays at its site, how far it settles depends on the search. ", "lab_check": "We found no measured thermodynamic level or formation energy of this defect in an amorphous film, so those and their trends with composition are unchecked. In crystalline ZnO, each method makes the vacancy deep, with no stable +1 charge, as is observed. Its filled level's depth there was 32% (1.0 eV) less than its absorption peak's energy in HSE06, which misses our bar of 0.8 eV, and 9 to 11% less in DD-PBE0 and HISS. With no bar set, 53 neutral vacancies' filled levels in amorphous InGaZnO₄ were compared with the mean optical depths of states in two sorts of transistor, which were put down to vacancies only by comparison with DFT. On average HSE06's were 17 and 31% too shallow, DD-PBE0's 36 and 13% too deep, and HISS's within 15%. HSE06's gap of amorphous InGaZnO₄ is 21% under measured ones, and DD-PBE0's and HISS's are 8 to 9% over.", "cell": {"atoms": "In24 Ga24 Zn24 O96", "side_Å": 12.92, "film's_density_g/cm³": 5.84}, "site": "cell 8, site 160 (InZn3), an O that was chosen at random, apart from its cell's others", "that_O_in_the_perfect_film": {"its_metals_(and_how_many_O_each_has)": "Zn at 1.92 Å (4 O), Zn at 1.95 Å (4 O), In at 2.09 Å (6 O), Zn at 2.22 Å (5 O)", "Bader_charge_e": -1.26, "electron's_potential_energy_over_the_mean_at_O_eV": 0.35, "atoms_within_3.5_Å_xyz": "O 0.00 0.00 0.00; Zn -1.78 0.03 0.70; Zn 0.11 0.35 -1.92; In 0.68 -1.78 0.85; Zn 0.54 2.15 -0.01; O -0.84 2.17 -1.36; O -1.81 -2.10 0.72; O 2.76 -1.11 0.48; O 2.06 -0.06 -2.26; O 1.67 1.94 1.69; O 1.23 -2.68 -1.13; O -1.82 1.00 2.38; O 0.38 -1.13 2.94; Ga 2.65 -1.53 -1.34; O -3.41 0.54 -0.06"}, "cell's_gap_eV": {"r²SCAN": 1.45, "HSE06": 2.57, "DD-PBE0": 3.51, "HISS": 3.45, "HSE06, relaxed": 2.63}, "calculated_static_permittivity_in_the_correction": 13.1, "charges": [{"charge": "+2", "starting_structures": "28, of which 1 went to another place or bonding", "has_settled_at_another_O_site": {"its_metals_(and_how_many_O_each_has)": "Ga at 1.82 Å (4 O), Ga at 1.90 Å (4 O), Zn at 1.91 Å (4 O)", "Bader_charge_e": -1.33, "electron's_potential_energy_over_the_mean_at_O_eV": -0.14}, "from_the_chosen_site_Å": 3.78, "film's_change": {"furthest_move": "O by 2.45 Å", "move_over_0.5_Å": "8 O, 3 Zn and 2 Ga", "bonds_broken": "1 In–O, 4 Ga–O and 2 Zn–O", "bonds_made": "3 In–O, 4 Ga–O and 5 Zn–O"}, "atoms_within_3.5_Å_xyz": "Ga 0.11 0.55 -1.52; Zn -1.01 0.18 1.65; O -1.35 -0.52 -1.38; O 1.88 -0.08 -1.51; O 0.63 1.48 1.81; O 0.19 2.29 -0.94; Zn -0.83 -2.27 -0.59; O -1.61 -1.70 1.11; O 1.03 -2.47 -0.13; Ga 2.44 -1.26 -0.19; Zn 1.42 2.73 0.54; O 2.79 -0.41 1.37; O -2.89 0.65 1.23; O 0.10 0.89 -3.32", "formation_energy_eV": {"r²SCAN": 3.29, "HSE06": 3.61, "DD-PBE0": 4.47, "HISS": 4.73, "HSE06, relaxed": 3.66}, "of_which_the_images'_correction_in_r²SCAN_eV": 0.42, "formation_energy_at_the_chosen_site,_before_it_settles_eV": {"r²SCAN": 3.39, "HSE06": 3.71, "DD-PBE0": 4.58, "HISS": 4.86, "HSE06, relaxed": 3.72}}, {"charge": "+1", "starting_structures": "4, of which 1 gave electrons to the conduction band", "trapped_electrons": {"of_the_highest_filled_level": "In with 4 O has 25% (and gains 0.43 e), Zn with 4 O has 5% (and gains 0.03 e)", "closest_of_those_metals": "In–Zn at 3.00 Å, against 3.06 in the perfect film"}, "film's_change": {"furthest_move": "O by 1.26 Å", "move_over_0.5_Å": "2 O and 1 Zn", "bonds_broken": "1 In–O and 1 Zn–O", "bonds_made": "3 Zn–O"}, "trapped_electrons'_Kohn–Sham_level_eV": {"r²SCAN": -0.25, "HSE06": -0.64, "DD-PBE0": -1.43, "HISS": -1.0, "HSE06, relaxed": -0.75}, "formation_energy_eV": {"r²SCAN": 3.56, "HSE06": 3.6, "DD-PBE0": 4.06, "HISS": 4.39, "HSE06, relaxed": 3.62}, "of_which_the_images'_correction_in_r²SCAN_eV": 0.12}, {"charge": "0", "starting_structures": "34", "trapped_electrons": {"of_the_highest_filled_level": "Zn with 3 O has 16% (and gains 0.43 e), In with 5 O has 14% (and gains 0.45 e), Zn with 3 O has 11% (and gains 0.25 e)", "closest_of_those_metals": "Zn–In at 2.69 Å, against 3.06 in the perfect film"}, "film's_change": {"furthest_move": "Zn by 0.32 Å"}, "atoms_within_3.5_Å_xyz": "Zn -1.51 0.03 0.56; Zn 0.03 0.29 -1.73; In 0.55 -1.68 0.79; Zn 0.58 2.47 -0.05; O -0.79 2.10 -1.29; O 1.97 -0.02 -2.11; O 2.70 -1.06 0.51; O -1.86 -2.16 0.71; O -1.72 1.02 2.27; O 1.61 1.96 1.66; O 0.41 -1.07 2.97; O 1.26 -2.72 -1.13; O -3.22 0.48 -0.10; Ga 2.65 -1.52 -1.29", "trapped_electrons'_Kohn–Sham_level_eV": {"r²SCAN": -0.61, "HSE06": -1.16, "DD-PBE0": -1.99, "HISS": -1.61, "HSE06, relaxed": -1.2}, "formation_energy_eV": {"r²SCAN": 3.49, "HSE06": 3.3, "DD-PBE0": 3.37, "HISS": 3.77, "HSE06, relaxed": 3.29}}], "level_(+2/0)_from_the_conduction_edge_eV": {"r²SCAN": 0.1, "HSE06": -0.16, "DD-PBE0": -0.55, "HISS": -0.48, "HSE06, relaxed": -0.19}, "stable_charge_at_the_conduction_edge,_before_any_hop": {"r²SCAN": "+2", "HSE06": "0", "DD-PBE0": "0", "HISS": "0", "HSE06, relaxed": "0"}, "those_methods_agree_on_it": false, "levels_with_every_charge_at_the_chosen_site_eV": {"(+2/0)": {"r²SCAN": 0.05, "HSE06": -0.2, "DD-PBE0": -0.61, "HISS": -0.55, "HSE06, relaxed": -0.22}, "(+2/+1)": {"r²SCAN": 0.18, "HSE06": -0.11, "DD-PBE0": -0.52, "HISS": -0.48, "HSE06, relaxed": -0.1}, "(+1/0)": {"r²SCAN": -0.07, "HSE06": -0.3, "DD-PBE0": -0.69, "HISS": -0.62, "HSE06, relaxed": -0.33}}, "correlation_energy_U_there,_the_second_electron's_level_less_the_first's_eV": {"r²SCAN": -0.24, "HSE06": -0.19, "DD-PBE0": -0.17, "HISS": -0.15, "HSE06, relaxed": -0.24}, "repeats": [{"method": "Exact exchange with RPA correlation in our DFT code, on r²SCAN's orbitals, with a screening cutoff of 200 eV and at the same k-point and structures. The program warns of so coarse a mesh, but in one InGaZnO₄ cell a 2×2×2 one moved a level and two barriers by under 0.01 eV (about 1% of a barrier). The gap and the edge are G₀W₀'s, on r²SCAN, with a 2×2×2 mesh and a screening cutoff of 100 eV, and the images' correction is r²SCAN's.", "cell's_gap_eV": 3.02, "level_(+2/0)_from_the_conduction_edge_eV": -0.45}], "notes": ["At charge +2, the film doesn't go back once the defect is undone, but in r²SCAN stays 0.21 eV over where it began.", "At charge +1, in r²SCAN, the highest filled level lies over the conduction edge or within 0.6 eV of it, so in a larger cell the band may take its electrons."], "note_on_the_runs": "A run of rough relaxations has up to four, with the time of all and the steps of the longest.", "run_times": ["rough r²SCAN relaxations of a search, in our DFT code, 35 runs (167 to 168 atoms): 45 to 703 s each on 8 vCPUs (AMD EPYC, Intel Xeon).", "relaxations with a learned potential, and not DFT, 2 runs (167 atoms): 3 to 4 s each on one shared H100.", "r²SCAN relaxation and single point, in our DFT code, 5 runs (167 to 168 atoms): 240 to 618 s each on 8 vCPUs (AMD EPYC, Intel Xeon).", "single points in HSE06, DD-PBE0, HISS, with the search for lower states, in our DFT code, 4 runs (167 to 168 atoms): 37 to 66 s each on one H200.", "HSE06 relaxation and single point, in our DFT code, 4 runs (167 to 168 atoms): 20 to 29 s each on one H200.", "rough r²SCAN relaxations of a search, in our DFT code, 2 runs (167 atoms): 203 to 510 s each on 4 vCPUs (AMD EPYC, Intel Xeon).", "single points in HSE06, DD-PBE0, HISS, with the search for lower states, in our DFT code (167 atoms): 140 s on one H100.", "HSE06 relaxation and single point, in our DFT code (167 atoms): 2,604 s on 16 vCPUs (Intel Xeon).", "the molecule O₂ in each method, in our DFT code (2 atoms): 231 s on 8 vCPUs (AMD EPYC).", "r²SCAN force constants by finite differences, in our DFT code (168 atoms): 247 s on 8 vCPUs (AMD EPYC).", "single point with r²SCAN, then GW, in our DFT code (168 atoms): 36 s on one H200.", "single point with r²SCAN, then the RPA, in our DFT code, 2 runs (167 atoms): 89 to 92 s each on one H200.", "r²SCAN relaxation and single point, in our DFT code (168 atoms): 18 s on one H100.", "single points in r²SCAN, HSE06, DD-PBE0, HISS, with the search for lower states, in our DFT code (168 atoms): 133 s on one H100.", "single points in HSE06, with the search for lower states, in our DFT code (168 atoms): 36 s on one H200."]}